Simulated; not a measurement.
{"formula": "Fr2RbCmCl6", "space_group": "Fm-3m", "property": "refractive index and optical absorption", "method": {"name": "r²SCAN+rVV10 by independent particles, moved to HSE06's gap, without excitons, local fields, phonons or spin–orbit coupling", "program": "dft", "known_error": "We have no test on magnets, and in our tests on 54 other crystals with direct gaps over 1.2 eV, it missed the refractive index measured below the gap by 3% on average."}, "notes": ["In a magnet one shift for all transitions is crude, and those within an ion's own shell, which colour many such crystals, are missing. r²SCAN+rVV10 misplaces the f levels of Cm, so the transitions from or to them are unreliable.", "Spin–orbit coupling, which is left out, narrows the band gap by an estimated 0.54 eV, and may move the onsets by as much.", "The onsets share the error of HSE06's gap. We have no test on such magnets, and in our tests on four magnetic dioxides of actinides HSE06 missed the measured gap by 0.3 eV on average.", "The remaining notes are on the crystal's structure and ground state.", "Nearly all the compounds of Cm and Fr from which the hull is built are copies of like elements' compounds, so a missing competing phase is likelier than usual.", "The gap of a halide in r²SCAN+rVV10 is typically 25 to 35% too narrow, by our tests.", "With spin–orbit coupling a gap in r²SCAN+rVV10 is usually too narrow, so it needn't be nearer the real one than the gap without.", "r²SCAN+rVV10 can choose the wrong magnetic order, or give one to a crystal that really has none."], "caution": "The crystal's structure or ground state is in some doubt; see the notes after the results.", "structure": {"cell": {"a": 11.461}, "sites": [["Fr", "8c", 0.25, 0.25, 0.25], ["Rb", "4a", 0, 0, 0], ["Cm", "4b", 0.5, 0.5, 0.5], ["Cl", "24e", 0.2661, 0, 0]], "relaxed_in": "r²SCAN+rVV10", "starting_structure": "a guess, made by putting other elements into another crystal's structure, with its cell estimated from like compounds, by learned potentials and a fit to DFT's volumes"}, "values": {"refractive_index_at_long_wavelengths": 1.64, "electronic_permittivity": 2.7, "refractive_index_at_589_nm": 1.66, "abbe_number": 44, "onset_of_direct_absorption_at_1_per_μm_eV": 5.94, "onset_above_band_gap_eV": 0.24, "onset_of_direct_absorption_at_10_per_μm_eV": 6.19, "direct_absorption_at_589_nm_per_μm": 0, "efficiency_of_an_ideal_solar_cell_0.5_μm_thick_by_direct_absorption_percent": 0.0}, "ground_state": {"method": "r²SCAN+rVV10", "program": "dft", "energy_above_hull_meV_per_atom": 35, "magnetic_order": "ferromagnetic", "kind_of_order_is_decided_in_this_method": false}, "notes_on_the_results": {"notes": ["Every transition is moved up by 1.01 eV, which makes the least direct gap 5.70 eV, as in HSE06. That is also its band gap.", "The transition across r²SCAN+rVV10's least direct gap, at Γ, is allowed: its Kane energy 2|p|²/m is 2.40 eV, as a mean over polarisations. That is summed over the 3 transitions within about 0.03 eV of the lowest.", "Up to 13 eV, the mean ε₂, smoothed by 0.1 eV, has peaks of 1.8 at 7.1 eV, 2.8 at 8.2 eV, 3.7 at 9.2 eV and 3.2 at 11.4 eV.", "The remaining notes are on the crystal's structure and ground state.", "The magnetic order is undecided, since the lowest states are too close to rank with confidence. The spins lie 8.1 Å or more apart and hardly couple, so they would be paramagnetic at all but the lowest temperatures.", "The gap depends on the order: in r²SCAN+rVV10 and on the same k-points, another state, with opposed spins and no net moment, has a gap that is 0.06 eV wider."]}, "run_times": {"this_property": ["HSE06 single point with band energies (10 atoms, 16 k-points, bands at 2 k-points, spin-polarised): 1.8 min on 32 vCPUs (Intel Xeon).", "r²SCAN+rVV10 single point with independent-particle optics, 2 runs (10 atoms, 128 k-points, spin-polarised): 2.2 min (1 k-point for the optics, 46 empty bands) and 16 min (76 empty bands, k·p interpolation between the k-points) on 4 vCPUs (Intel Xeon).", "Together these used 2.1 vCPU-hours."]}}